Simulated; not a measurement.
{"formula": "MnCoSb", "space_group": "F-43m", "property": "Mössbauer parameters", "of": {"nucleus": "121Sb"}, "method": {"name": "r²SCAN", "program": "dft", "known_error": "In our tests its isomer shifts missed 16 measured ones by 0.5 mm/s on average, and its quadrupole couplings missed 83 measured ones of various elements, three of them Sb's, by 10% in the median."}, "notes": ["The parameters are for atoms at rest. Velocities are for the γ ray of 37.13 keV.", "The hyperfine field rests on the calculated magnetic order, leaves out its orbital and dipolar parts, and isn't given as a value. At Sb in Pd₂MnSb it was 15% too large (Phys. Rev. C 13, OSTI 7362589).", "The isomer shift is against InSb, from the density at the nucleus by a straight line that is fitted to the measured shifts of 16 sites. In our tests that line put InSb itself at +0.47 mm/s, and not at zero. How well it ranks similar crystals hasn't been tested.", "The values leave out spin–orbit coupling.", "The remaining notes are on the crystal's structure and ground state.", "r²SCAN puts the magnetic metals Cr, Fe and Co too low in energy beside many of their compounds, so one that has been made can seem unstable, most of all where that element is among its competing phases.", "r²SCAN can give a metal moments that are too large, or that the real one lacks, and can choose the wrong order.", "r²SCAN's large moments on Mn made several metals' volumes over 5% too large in our tests."], "structure": {"cell": {"a": 5.845}, "sites": [["Mn", "4a", 0, 0, 0], ["Co", "4c", 0.25, 0.25, 0.25], ["Sb", "4b", 0.5, 0.5, 0.5]], "relaxed_in": "r²SCAN", "starting_structure": "a calculated one from the Materials Project"}, "values": {"sites": {"Sb": {"isomer_shift_mm_per_s": 2.34, "quadrupole_coupling_mm_per_s": 0, "contact_hyperfine_field_T": null}}}, "ground_state": {"method": "r²SCAN", "program": "dft", "energy_above_hull_meV_per_atom": 48, "magnetic_order": "ferrimagnetic"}, "notes_on_the_results": {"notes": ["At Sb the calculation gives a contact hyperfine field of +29.5 T, counted as positive along the crystal's net spin moment.", "By Löwdin's projections, Sb's valence shell holds 1.63 s and 3.86 p electrons. These counts move charge from anions to cations, so they compare only between sites with like neighbours, and to about 0.03 electron. In a few test crystals an s electron was worth about −19 mm/s of shift, and a p electron +1.", "The remaining notes are on the crystal's structure and ground state.", "The crystal lies 48 meV per atom above another structure of this formula, one from the Materials Project in space group Fm-3m."]}, "run_times": {"this_property": ["r²SCAN single point with electric field gradients (3 atoms, 27×27×27 k-mesh, spin-polarised): 35 s on 16 vCPUs (AMD EPYC).", "r²SCAN single point with electric field gradients (3 atoms, 20×20×20 k-mesh, spin-polarised): 58 s on 4 vCPUs (AMD EPYC).", "r²SCAN single point (3 atoms, 16×16×16 k-mesh, spin-polarised): 36 s on 4 vCPUs (AMD EPYC).", "Together these used 16 vCPU-minutes."]}}